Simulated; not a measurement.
{"formula": "Mg3Cu7Si4", "space_group": "C2/m", "property": "electric field gradients and quadrupole couplings", "method": {"name": "r²SCAN", "program": "dft", "known_error": "In our tests on 74 crystals, 83 quadrupole couplings of various elements lay typically 10% from the measured ones, and within 25% four times in five, though small ones can be far off."}, "notes": ["The gradients are for atoms at rest. Vzz is the tensor's principal value of largest size. A coupling is the size of eQVzz/h, for the isotope's tabulated quadrupole moment Q (Stone, IAEA, INDC(NDS)-0833, 2021). A site's number counts its element's sites in the structure's order."], "caution": "Some of these results are doubtful; see the notes after them.", "structure": {"cell": {"a": 14.394, "b": 3.941, "c": 8.495, "beta": 124.55}, "sites": [["Mg", "2a", 0, 0, 0], ["Mg", "4i", 0.3233, 0, 0.3322], ["Cu", "2c", 0, 0, 0.5], ["Cu", "4i", 0.1349, 0, 0.3956], ["Cu", "4i", 0.3096, 0, 0.9732], ["Cu", "4i", 0.4973, 0, 0.7224], ["Si", "4i", 0.1111, 0, 0.8291], ["Si", "4i", 0.3239, 0, 0.7013]], "relaxed_in": "r²SCAN", "starting_structure": "a calculated one from the Alexandria database"}, "values": {"sites": {"Mg1": {"Vzz_1e21_V_per_m2": -1.82, "asymmetry": 0.45, "isotope": "25Mg", "quadrupole_coupling_size_MHz": 8.75, "highest_NQR_line_MHz": 2.53}, "Mg2": {"Vzz_1e21_V_per_m2": 0.27, "asymmetry": 0.88, "isotope": "25Mg", "quadrupole_coupling_size_MHz": 1.29, "highest_NQR_line_MHz": 0.349}, "Cu1": {"Vzz_1e21_V_per_m2": -3.34, "asymmetry": 0.15, "Vzz_axis": "at 16° to its shortest bond (to Si)", "isotope": "63Cu", "quadrupole_coupling_size_MHz": 17.7, "highest_NQR_line_MHz": 8.91}, "Cu2": {"Vzz_1e21_V_per_m2": -2.51, "asymmetry": 0.69, "Vzz_axis": "along b", "isotope": "63Cu", "quadrupole_coupling_size_MHz": 13.3, "highest_NQR_line_MHz": 7.18}, "Cu3": {"Vzz_1e21_V_per_m2": -1.09, "asymmetry": 0.67, "Vzz_axis": "towards a neighbouring Cu", "isotope": "63Cu", "quadrupole_coupling_size_MHz": 5.82, "highest_NQR_line_MHz": 3.12}, "Cu4": {"Vzz_1e21_V_per_m2": 2.58, "asymmetry": 0.51, "Vzz_axis": "along c", "isotope": "63Cu", "quadrupole_coupling_size_MHz": 13.7, "highest_NQR_line_MHz": 7.16}, "Si1": {"Vzz_1e21_V_per_m2": 1.96, "asymmetry": 0.28}, "Si2": {"Vzz_1e21_V_per_m2": 3.2, "asymmetry": 0.27}}}, "ground_state": {"method": "r²SCAN", "program": "dft", "energy_above_hull_meV_per_atom": 79, "magnetic_order": "none"}, "notes_on_the_results": {"notes": ["At Cu4, a coarser mesh of k-points changes the gradient by 5%.", "By Löwdin's projections, Cu1's d orbitals hold 9.76 electrons, and dxy + dx²−y² − (dxz + dyz)/2 − dz² is +0.09, with z along the axis of Vzz; Cu2's d orbitals hold 9.72 electrons, and dxy + dx²−y² − (dxz + dyz)/2 − dz² is +0.02, with z along the axis of Vzz; Cu4's d orbitals hold 9.74 electrons, and dxy + dx²−y² − (dxz + dyz)/2 − dz² is −0.07, with z along the axis of Vzz. These counts move charge from anions to cations, so they compare only between sites with like neighbours, and to about 0.03 electron. A positive imbalance makes Vzz more positive, but uneven p orbitals, which aren't counted, often outweigh it.", "At Mg1, Mg2, Si1 and Si2, a coarser mesh of k-points may change the gradient by up to a quarter, or by 0.04 × 10²¹ V/m² where it is small.", "Where the asymmetry is near 1, Vzz's sign and axis say little."]}, "run_times": {"this_property": ["r²SCAN single point with electric field gradients, 2 runs (14 atoms): 28 s (432 k-points) and 38 s (1,080 k-points) on 16 vCPUs (Intel Xeon).", "r²SCAN single point (14 atoms, 432 k-points): 22 s on 16 vCPUs (Intel Xeon).", "Together these used 23 vCPU-minutes."]}}